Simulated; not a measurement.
{"formula": "Au13Ga5", "space_group": "Pm", "property": "electric field gradients and quadrupole couplings", "method": {"name": "r²SCAN", "program": "dft", "known_error": "These runs use's own PAW data, which differ from the ground state's."}, "notes": ["The gradients are for atoms at rest. Vzz is the tensor's principal value of largest size. A coupling is the size of eQVzz/h, for the isotope's tabulated quadrupole moment Q (Stone, IAEA, INDC(NDS)-0833, 2021). A site's number counts its element's sites in the structure's order.", "Spin–orbit coupling is left out, which can move the gradients at and beside Au. In our tests it moved some heavy elements' by next to nothing, and Bi's in Bi₂Se₃ by over half."], "caution": "Some of these results are doubtful; see the notes after them.", "structure": {"cell": {"a": 7.809, "b": 2.938, "c": 13.36, "beta": 89.86}, "sites": [["Au", "1a", 0, 0, 0], ["Au", "1a", -0.0127, 0, 0.2862], ["Au", "1a", 0.0616, 0, 0.6374], ["Au", "1a", 0.4932, 0, 0.7796], ["Au", "1a", 0.489, 0, 0.4905], ["Au", "1a", 0.5564, 0, 0.141], ["Au", "1a", 0.8502, 0, 0.8084], ["Au", "1b", 0.1561, 0.5, 0.4495], ["Au", "1b", 0.172, 0.5, 0.8331], ["Au", "1b", 0.2288, 0.5, 0.1437], ["Au", "1b", 0.6427, 0.5, 0.9538], ["Au", "1b", 0.6571, 0.5, 0.3272], ["Au", "1b", 0.7265, 0.5, 0.6303], ["Ga", "1a", 0.3479, 0, 0.9724], ["Ga", "1a", 0.3435, 0, 0.3063], ["Ga", "1a", 0.8462, 0, 0.4734], ["Ga", "1b", 0.3467, 0.5, 0.6386], ["Ga", "1b", 0.8454, 0.5, 0.1377]], "relaxed_in": "r²SCAN", "starting_structure": "a guess, made by putting other elements into another crystal's structure, and relaxing or resizing it with learned potentials"}, "values": {"sites": {"Au1": {"Vzz_1e21_V_per_m2": 7.94, "asymmetry": 0.0, "Vzz_axis": "towards a neighbouring Ga", "isotope": "197Au", "quadrupole_coupling_size_MHz": 105, "highest_NQR_line_MHz": 52.5}, "Au2": {"Vzz_1e21_V_per_m2": -5.37, "asymmetry": 0.65, "Vzz_axis": "along b (towards a neighbouring Au)", "isotope": "197Au", "quadrupole_coupling_size_MHz": 71.0, "highest_NQR_line_MHz": 38.0}, "Au3": {"Vzz_1e21_V_per_m2": 8.85, "asymmetry": 0.01, "Vzz_axis": "towards a neighbouring Ga", "isotope": "197Au", "quadrupole_coupling_size_MHz": 117, "highest_NQR_line_MHz": 58.6}, "Au4": {"Vzz_1e21_V_per_m2": 9.0, "asymmetry": 0.04, "Vzz_axis": "at 52° to its shortest bond (to Ga)", "isotope": "197Au", "quadrupole_coupling_size_MHz": 119, "highest_NQR_line_MHz": 59.6}, "Au5": {"Vzz_1e21_V_per_m2": -5.36, "asymmetry": 0.61, "Vzz_axis": "along b (towards a neighbouring Au)", "isotope": "197Au", "quadrupole_coupling_size_MHz": 70.9, "highest_NQR_line_MHz": 37.5}, "Au6": {"Vzz_1e21_V_per_m2": -5.33, "asymmetry": 0.12, "Vzz_axis": "along b (towards a neighbouring Au)", "isotope": "197Au", "quadrupole_coupling_size_MHz": 70.4, "highest_NQR_line_MHz": 35.3}, "Au7": {"Vzz_1e21_V_per_m2": 4.92, "asymmetry": 0.55, "Vzz_axis": "along b (towards a neighbouring Au)", "isotope": "197Au", "quadrupole_coupling_size_MHz": 65.1, "highest_NQR_line_MHz": 34.1}, "Au8": {"Vzz_1e21_V_per_m2": 5.0, "asymmetry": 0.95, "Vzz_axis": "at 49° to its shortest bond (to Ga)", "isotope": "197Au", "quadrupole_coupling_size_MHz": 66.1, "highest_NQR_line_MHz": 37.7}, "Au9": {"Vzz_1e21_V_per_m2": 9.47, "asymmetry": 0.38, "Vzz_axis": "at 43° to its shortest bond (to Ga)", "isotope": "197Au", "quadrupole_coupling_size_MHz": 125, "highest_NQR_line_MHz": 64.1}, "Au10": {"Vzz_1e21_V_per_m2": -5.69, "asymmetry": 0.82, "Vzz_axis": "along b (towards a neighbouring Au)", "isotope": "197Au", "quadrupole_coupling_size_MHz": 75.2, "highest_NQR_line_MHz": 41.6}, "Au11": {"Vzz_1e21_V_per_m2": 11.0, "asymmetry": 0.22, "Vzz_axis": "at 43° to its shortest bond (to Ga)", "isotope": "197Au", "quadrupole_coupling_size_MHz": 146, "highest_NQR_line_MHz": 73.4}, "Au12": {"Vzz_1e21_V_per_m2": 5.53, "asymmetry": 0.81, "Vzz_axis": "at 40° to its shortest bond (to Ga)", "isotope": "197Au", "quadrupole_coupling_size_MHz": 73.2, "highest_NQR_line_MHz": 40.4}, "Au13": {"Vzz_1e21_V_per_m2": 7.0, "asymmetry": 0.82, "Vzz_axis": "at 43° to its shortest bond (to Ga)", "isotope": "197Au", "quadrupole_coupling_size_MHz": 92.6, "highest_NQR_line_MHz": 51.2}, "Ga1": {"Vzz_1e21_V_per_m2": 3.64, "asymmetry": 0.84, "isotope": "69Ga", "quadrupole_coupling_size_MHz": 15.1, "highest_NQR_line_MHz": 8.38}, "Ga2": {"Vzz_1e21_V_per_m2": 3.99, "asymmetry": 0.65, "isotope": "69Ga", "quadrupole_coupling_size_MHz": 16.5, "highest_NQR_line_MHz": 8.83}, "Ga3": {"Vzz_1e21_V_per_m2": 3.82, "asymmetry": 0.84, "isotope": "69Ga", "quadrupole_coupling_size_MHz": 15.8, "highest_NQR_line_MHz": 8.76}, "Ga4": {"Vzz_1e21_V_per_m2": 3.03, "asymmetry": 0.48, "isotope": "69Ga", "quadrupole_coupling_size_MHz": 12.5, "highest_NQR_line_MHz": 6.51}, "Ga5": {"Vzz_1e21_V_per_m2": 3.01, "asymmetry": 0.71, "isotope": "69Ga", "quadrupole_coupling_size_MHz": 12.4, "highest_NQR_line_MHz": 6.72}}}, "ground_state": {"method": "r²SCAN", "program": "dft", "energy_above_hull_meV_per_atom": 59, "magnetic_order": "none"}, "notes_on_the_results": {"notes": ["At Au5, a coarser mesh of k-points changes the gradient by 8%.", "At Au6, a coarser mesh of k-points changes the gradient by 7%.", "At Au7, a coarser mesh of k-points changes the gradient by 10%.", "At Au8, a coarser mesh of k-points changes the gradient by 11%.", "By Löwdin's projections in the DFT code, Au11's d orbitals hold 9.71 electrons, and dxy + dx²−y² − (dxz + dyz)/2 − dz² is +0.03, with z along the axis of Vzz; Au4's d orbitals hold 9.69 electrons, and dxy + dx²−y² − (dxz + dyz)/2 − dz² is +0.03, with z along the axis of Vzz; Au9's d orbitals hold 9.72 electrons, and dxy + dx²−y² − (dxz + dyz)/2 − dz² is +0.03, with z along the axis of Vzz. These counts move charge from anions to cations, so they compare only between sites with like neighbours, and to about 0.03 electron. A positive imbalance makes Vzz more positive, but uneven p orbitals, which aren't counted, often outweigh it.", "The gradient at Au1, Au2, Au3, Au4, Au5, Au6, Au7, Au8, Au9, Au10, Au11, Au12 and Au13 is less sure than the known error says. Those of linear gold(I) were 11 to 38% too small, and those of square-planar gold(III) up to 1.9 mm/s off, most of all where the measured one is near zero.", "At Ga1, Ga2, Ga3, Ga4 and Ga5, a coarser mesh of k-points may change the gradient by up to a quarter, or by 0.04 × 10²¹ V/m² where it is small.", "Where the asymmetry is near 1, Vzz's sign and axis say little."]}, "run_times": {"this_property": ["r²SCAN single point with electric field gradients (18 atoms, 616 k-points): 2.3 min on 16 vCPUs (Intel Xeon).", "r²SCAN single point with electric field gradients on a coarser k-mesh as a check (18 atoms, 300 k-points): 2.6 min on 4 vCPUs (Intel Xeon).", "r²SCAN single point (18 atoms, 300 k-points): 73 s on 16 vCPUs (Intel Xeon).", "Together these used 66 vCPU-minutes."]}}